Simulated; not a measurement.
{"material": "amorphous SiO₂/largely crystalline HfO₂ with an oxide layer of 75% Lu and 25% Sr", "family": "dipole layers between amorphous silica and largely crystalline hafnia", "design": {"dopant": "Lu", "codopant": "Sr", "share": 25}, "added_cations_1e14_per_cm2": {"Lu": 5.44, "Sr": 1.81}, "method": "Learned potentials made this structure. NEP89 quenched the two films, and PET-MAD relaxed them, and then, with every mass set to 25 u, melted the middle of the stack at 5000 K, held it at 3200 K for 4.5 ps, cooled it to 1400 K in 9 ps and then to 100 K, and relaxed it. r²SCAN at 500 eV (PAW, Γ point, dipole correction) then relaxed it for up to 12 steps, towards 0.12 eV/Å. Atoms tagged 0 stayed where the potentials put them, and those tagged 2 moved as one body. The undoped stacks' and crystalline oxides' values were calculated beforehand in the DFT code, with the same PAW files. A threshold shift is the vacuum step of a blank, which is the same stack with a layer of HfO₂, less this stack's.", "check_against_measurements": "This method missed its check: for six elements, differences between mean shifts were 0.32 V off, where 0.25 was allowed and predicting no change gives 0.44. That supports a large change's direction, and not its size. The other quantities are unchecked. No measured shift was compared for Lu. Measured with Sr alone, in other stacks: the most negative of five caps of unknown dose (Kirsch et al., Applied Physics Letters, 2008), whose shifts were 0.25 to 0.6 V in size (Sivasubramani et al., VLSI Symposium 2007).", "limits": "There is no silicon channel, gate metal or fixed charge, and the layer was put at the interface by hand. The potentials have no explicit long-range electrostatics. PET-MAD's energies favour large dipoles more than r²SCAN's do, so it probably exaggerates differences between layers. The slab's free faces can set its gap. The melt's height is fixed by an assumed volume for each oxide, which the added thickness mostly repeats.", "note": "This is one small glass. Its step scatters from glass to glass by 0.6 to 1.2 V, depending on the layer, so only the mean of many is a prediction. A state's shares are as the DFT code divides it among the atoms, and another division would give other shares.", "zero_of_the_shifts": "The blank only adds HfO₂ to HfO₂, which should shift nothing, yet its vacuum step lies 0.26 ± 0.05 V from that of the stack with no layer, for an unknown cause. So the zero of these shifts is unsure by about that much, and those from the blank were mostly more negative than the measured ones.", "threshold_shift_of_all_cells_V": {"mean": -0.418, "standard_error": 0.079, "cells": 126, "mean_from_the_stack_with_no_layer": -0.154}, "r2SCAN": {"vacuum_step_hafnia_less_silica_eV": -2.651, "slab_gap_eV": 3.659, "highest_filled_state_shares": {"O": 0.86, "Si": 0.02, "Hf": 0.0, "Lu": 0.12, "Sr": 0.0}, "lowest_empty_state_shares": {"O": 0.4, "Si": 0.0, "Hf": 0.6, "Lu": 0.0, "Sr": 0.0}, "threshold_shift_V": 1.635, "largest_force_left_eV_per_angstrom": 0.099, "dopants": {"Lu": {"effective_coordination_number": 4.45, "oxygen_bond_angstrom": 2.163, "share_of_its_oxygens_on_Si": 0.7, "share_of_its_oxygens_on_Hf": 0.25}, "Sr": {"effective_coordination_number": 6.22, "oxygen_bond_angstrom": 2.605, "share_of_its_oxygens_on_Si": 0.86, "share_of_its_oxygens_on_Hf": 0.21}}, "Si_O_Si_bridges": 39, "oxygens_on_one_Si": 18, "O_O_bonds": 0}, "structure_from_the_learned_potentials": {"cell_angstrom": [10.5, 10.5, 29.0], "elements": "O Si O O O Si Si Si Si O O Si O O O O Si O O O O O O Si O Si O O O O O Si O O O O Si O O Si O O Si O Si Si O O O Si Si Si Si O Si Si O Si O O O Si Si O O O O O O O O O O Hf O O O Hf Hf Hf O O O Hf O O O O Hf Hf Hf Hf O Hf Hf O O O O O Hf Hf O O O Hf Hf Hf O O O O O O O Hf O O O O O O O Hf O O Hf Hf Hf O O Hf O O O O Hf O O O O O O Hf Lu Lu Lu Sr O O O O O O Lu O Lu Lu O O O Sr O", "tags": "1001110111111100000110001101011101111010101110000101000111010000011100012222111221212111111121221122212122212222111211122112121221112211221122121111111111111111111", "positions_angstrom": [[1.726, 3.644, 13.456], [4.524, 10.298, 5.825], [1.972, 4.996, 6.371], [9.056, 0.287, 9.772], [0.148, 3.414, 18.326], [1.566, 0.487, 16.055], [3.104, 3.962, 6.942], [9.69, 6.738, 12.106], [5.637, 9.9, 11.329], [1.057, 8.654, 10.062], [7.19, 4.578, 10.881], [0.417, 6.028, 16.213], [3.168, 0.4, 15.722], [7.385, 2.306, 9.592], [4.598, 0.019, 7.463], [3.506, 0.895, 5.162], [0.924, 6.164, 6.837], [7.426, 4.479, 6.219], [9.435, 8.549, 8.535], [0.862, 9.688, 15.482], [10.157, 0.194, 13.032], [1.912, 10.171, 6.767], [0.801, 6.593, 8.406], [9.848, 1.529, 6.17], [0.05, 5.39, 12.473], [1.595, 4.958, 12.456], [3.828, 8.836, 5.601], [7.072, 0.094, 11.217], [4.62, 3.964, 6.274], [9.776, 2.798, 13.967], [2.054, 4.594, 10.957], [0.028, 7.664, 9.375], [3.237, 8.404, 8.12], [3.208, 0.255, 9.538], [4.316, 5.666, 10.655], [3.455, 9.419, 18.021], [3.433, 1.354, 10.719], [7.57, 10.186, 7.419], [4.673, 0.711, 11.631], [2.565, 8.672, 6.646], [1.29, 1.955, 15.349], [9.697, 3.078, 6.576], [8.023, 1.227, 10.584], [2.447, 6.104, 13.297], [0.655, 3.251, 14.64], [2.15, 1.126, 6.045], [9.974, 0.565, 7.483], [9.91, 5.659, 6.453], [6.497, 2.114, 6.806], [3.458, 4.467, 10.042], [7.138, 0.727, 6.235], [9.218, 1.44, 13.236], [8.919, 4.444, 6.924], [8.658, 4.427, 8.543], [4.135, 9.626, 8.748], [7.349, 3.957, 9.438], [5.208, 9.192, 9.872], [7.265, 2.088, 15.158], [6.092, 4.233, 8.421], [6.778, 1.862, 18.914], [2.488, 2.455, 6.941], [8.942, 10.105, 8.301], [6.124, 3.7, 6.877], [1.508, 7.546, 6.163], [8.492, 1.073, 5.39], [7.951, 0.927, 14.195], [8.689, 2.022, 11.817], [9.648, 6.853, 10.494], [3.309, 4.565, 8.407], [6.03, 0.002, 5.29], [0.724, 1.404, 5.313], [3.877, 2.871, 10.323], [3.627, 2.672, 22.02], [5.377, 3.788, 22.301], [0.13, 5.198, 21.819], [5.37, 5.159, 23.77], [5.057, 8.654, 15.918], [7.142, 0.058, 19.595], [7.225, 5.309, 19.754], [7.13, 1.205, 23.411], [7.128, 10.449, 21.829], [9.172, 1.03, 19.215], [1.876, 10.409, 23.783], [4.85, 10.425, 16.772], [7.124, 7.922, 22.012], [3.96, 1.47, 18.305], [1.993, 9.141, 20.107], [10.238, 6.08, 17.7], [2.191, 7.859, 18.28], [3.552, 0.024, 19.731], [0.112, 5.05, 19.619], [2.013, 2.565, 18.541], [3.615, 5.199, 21.819], [8.539, 2.74, 18.299], [8.881, 3.787, 22.304], [8.874, 5.162, 23.771], [1.82, 1.229, 20.015], [1.897, 3.937, 20.187], [8.882, 10.41, 23.781], [5.378, 10.41, 23.784], [5.375, 9.04, 22.311], [3.54, 5.311, 19.684], [3.624, 10.448, 21.827], [4.037, 6.936, 18.605], [0.13, 2.672, 22.022], [3.621, 6.45, 23.405], [1.878, 3.79, 22.308], [0.233, 10.359, 19.55], [0.129, 10.45, 21.823], [0.123, 7.924, 22.015], [5.381, 2.352, 23.83], [1.87, 7.602, 23.834], [8.83, 3.901, 20.154], [5.359, 4.46, 20.103], [3.351, 4.076, 18.117], [3.628, 1.203, 23.411], [8.267, 6.596, 12.858], [1.967, 6.737, 16.381], [8.292, 2.335, 16.389], [1.88, 2.352, 23.838], [5.375, 7.6, 23.832], [0.588, 4.493, 15.678], [2.648, 8.791, 12.731], [7.122, 6.453, 23.4], [6.878, 7.142, 19.063], [7.12, 5.198, 21.815], [5.908, 7.456, 17.285], [8.875, 9.04, 22.307], [0.129, 1.201, 23.411], [7.86, 7.705, 16.727], [5.35, 9.742, 20.246], [8.925, 7.716, 18.43], [7.131, 2.673, 22.017], [8.871, 7.602, 23.831], [9.093, 6.375, 19.901], [10.199, 6.961, 15.161], [1.873, 9.04, 22.308], [3.623, 7.923, 22.02], [6.88, 3.374, 14.284], [1.703, 6.396, 19.567], [1.874, 5.16, 23.781], [8.878, 2.353, 23.837], [8.819, 9.191, 20.0], [0.123, 6.454, 23.404], [5.25, 3.488, 17.206], [6.916, 4.979, 12.872], [3.878, 5.566, 15.113], [8.404, 8.59, 14.36], [5.386, 5.685, 16.6], [5.87, 1.49, 15.852], [5.631, 8.732, 12.389], [0.228, 8.743, 18.252], [6.456, 9.743, 17.908], [10.413, 8.072, 12.727], [1.15, 9.875, 11.701], [5.183, 5.988, 13.513], [1.411, 8.03, 14.273], [4.136, 7.215, 12.116], [4.025, 3.598, 15.466], [1.175, 0.805, 17.628], [2.184, 1.295, 11.712], [3.676, 1.896, 13.842], [7.265, 4.333, 18.033]]}, "structure_after_r2SCAN": {"cell_angstrom": [10.5, 10.5, 29.0], "elements": "O Si O O O Si Si Si Si O O Si O O O O Si O O O O O O Si O Si O O O O O Si O O O O Si O O Si O O Si O Si Si O O O Si Si Si Si O Si Si O Si O O O Si Si O O O O O O O O O O Hf O O O Hf Hf Hf O O O Hf O O O O Hf Hf Hf Hf O Hf Hf O O O O O Hf Hf O O O Hf Hf Hf O O O O O O O Hf O O O O O O O Hf O O Hf Hf Hf O O Hf O O O O Hf O O O O O O Hf Lu Lu Lu Sr O O O O O O Lu O Lu Lu O O O Sr O", "tags": "1001110111111100000110001101011101111010101110000101000111010000011100012222111221212111111121221122212122212222111211122112121221112211221122121111111111111111111", "positions_angstrom": [[1.764, 3.45, 13.376], [4.524, 10.298, 5.825], [1.972, 4.996, 6.371], [9.078, 0.303, 9.758], [0.225, 2.986, 18.238], [1.522, 0.159, 15.914], [3.104, 3.962, 6.942], [9.769, 6.628, 12.088], [5.69, 9.851, 11.286], [1.072, 8.629, 10.026], [7.235, 4.549, 10.891], [0.566, 5.715, 16.144], [3.111, -0.078, 15.594], [7.37, 2.299, 9.576], [4.598, 0.019, 7.463], [3.506, 0.895, 5.162], [0.924, 6.164, 6.837], [7.426, 4.479, 6.219], [9.435, 8.549, 8.535], [0.684, 9.458, 15.305], [10.197, 0.092, 12.883], [1.912, 10.171, 6.767], [0.801, 6.593, 8.406], [9.848, 1.529, 6.17], [0.112, 5.259, 12.426], [1.65, 4.795, 12.417], [3.828, 8.836, 5.601], [7.108, 0.072, 11.188], [4.62, 3.964, 6.274], [9.817, 2.593, 13.987], [2.091, 4.492, 10.911], [0.019, 7.651, 9.361], [3.237, 8.404, 8.12], [3.193, 0.217, 9.547], [4.368, 5.58, 10.64], [3.511, 8.996, 17.935], [3.467, 1.312, 10.711], [7.57, 10.186, 7.419], [4.722, 0.659, 11.598], [2.565, 8.672, 6.646], [1.4, 1.67, 15.244], [9.697, 3.078, 6.576], [8.029, 1.223, 10.549], [2.549, 5.902, 13.269], [0.752, 2.99, 14.569], [2.15, 1.126, 6.045], [9.974, 0.565, 7.483], [9.91, 5.659, 6.453], [6.497, 2.114, 6.806], [3.496, 4.404, 10.015], [7.138, 0.727, 6.235], [9.243, 1.306, 13.141], [8.919, 4.444, 6.924], [8.658, 4.427, 8.543], [4.135, 9.626, 8.748], [7.354, 3.949, 9.427], [5.241, 9.181, 9.834], [7.279, 1.737, 15.093], [6.092, 4.233, 8.421], [6.881, 1.431, 18.944], [2.488, 2.455, 6.941], [8.942, 10.105, 8.301], [6.124, 3.7, 6.877], [1.508, 7.546, 6.163], [8.492, 1.073, 5.39], [7.982, 0.69, 14.042], [8.681, 2.019, 11.802], [9.672, 6.819, 10.493], [3.309, 4.565, 8.407], [6.03, 0.002, 5.29], [0.724, 1.404, 5.313], [3.924, 2.812, 10.294], [3.726, 2.228, 21.919], [5.476, 3.345, 22.2], [0.229, 4.755, 21.718], [5.469, 4.716, 23.669], [5.022, 8.2, 15.834], [7.225, -0.399, 19.491], [7.322, 4.877, 19.649], [7.229, 0.762, 23.309], [7.226, 10.006, 21.728], [9.254, 0.552, 19.086], [1.975, 9.966, 23.681], [4.829, 10.004, 16.621], [7.223, 7.479, 21.91], [4.022, 1.019, 18.167], [2.1, 8.708, 20.033], [10.384, 5.705, 17.633], [2.3, 7.419, 18.254], [3.658, -0.401, 19.622], [0.214, 4.612, 19.521], [2.106, 2.141, 18.429], [3.714, 4.756, 21.718], [8.618, 2.285, 18.234], [8.98, 3.344, 22.203], [8.973, 4.719, 23.67], [1.918, 0.786, 19.892], [2.003, 3.479, 20.085], [8.981, 9.966, 23.68], [5.476, 9.967, 23.683], [5.474, 8.597, 22.21], [3.649, 4.861, 19.583], [3.723, 10.004, 21.726], [4.147, 6.522, 18.576], [0.228, 2.229, 21.92], [3.72, 6.007, 23.304], [1.976, 3.346, 22.206], [0.334, 9.936, 19.435], [0.228, 10.007, 21.722], [0.222, 7.481, 21.913], [5.48, 1.909, 23.729], [1.968, 7.159, 23.733], [8.92, 3.457, 20.066], [5.463, 4.032, 20.018], [3.462, 3.646, 18.012], [3.727, 0.76, 23.309], [8.37, 6.498, 12.884], [2.107, 6.42, 16.333], [8.289, 1.808, 16.36], [1.979, 1.909, 23.737], [5.474, 7.157, 23.731], [0.736, 4.177, 15.663], [2.767, 8.636, 12.727], [7.221, 6.01, 23.299], [6.999, 6.719, 18.972], [7.219, 4.755, 21.714], [6.032, 7.119, 17.21], [8.974, 8.597, 22.206], [0.228, 0.758, 23.31], [7.972, 7.396, 16.666], [5.439, 9.272, 20.154], [9.057, 7.28, 18.35], [7.23, 2.23, 21.916], [8.97, 7.159, 23.73], [9.191, 5.922, 19.813], [10.353, 6.664, 15.113], [1.972, 8.597, 22.207], [3.722, 7.48, 21.919], [6.93, 3.138, 14.4], [1.812, 5.941, 19.519], [1.973, 4.717, 23.68], [8.977, 1.91, 23.736], [8.923, 8.74, 19.909], [0.222, 6.011, 23.303], [5.356, 3.157, 17.006], [7.093, 4.794, 12.921], [4.008, 5.33, 15.027], [8.711, 8.513, 14.4], [5.514, 5.339, 16.545], [5.86, 1.088, 15.695], [5.689, 8.689, 12.353], [0.348, 8.336, 18.158], [6.432, 9.373, 17.788], [10.563, 7.918, 12.726], [1.263, 9.755, 11.693], [5.331, 5.795, 13.47], [1.57, 7.794, 14.235], [4.29, 7.089, 12.104], [4.11, 3.343, 15.32], [1.197, 0.433, 17.502], [2.255, 1.214, 11.749], [3.726, 1.564, 13.808], [7.377, 3.896, 17.936]]}, "run_times": ["melt and quench of 2 cells with the learned potential PET-MAD, 64 runs (163 atoms): 2,035 to 5,457 s each on 4 vCPUs (AMD EPYC, Intel Xeon).", "r²SCAN relaxation, 127 runs (163 atoms): 138 to 1,285 s each on 16 vCPUs (AMD EPYC, Intel Xeon).", "HSE06 single point, 4 runs (163 atoms): 678 to 1,212 s each on 16 vCPUs (Intel Xeon)."]}